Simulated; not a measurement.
{"subject": "Segregation of N as an interstitial to the coincidence interface of tetragonal MoSi2(110) with Si-terminated 3C-SiC(111)", "series": ["Guests as interstitials at the coincidence interface of tetragonal MoSi2(110) with Si-terminated 3C-SiC(111), in which the guest changes", "N as an interstitial at the interfaces of MoSi2 (C11b), in which the other material or the faces that meet changes"], "method": "Plane-wave PAW r²SCAN, at a cutoff of 510 eV, with no spin–orbit coupling, zero-point energy or entropy. The periodic cell has 144 sites and one guest for every 0.71 nm² of the interface, 9.0 Å from its images. Its size is fixed, and its second interface, whose atoms are held, is 13.5 Å away across the MoSi2. The learned potential PET-MAD proposed forms at the interface from 66 starts. r²SCAN relaxed 6 of those forms, mostly the likeliest to be lowest. The perfect crystal, in a cell of 81 sites, was searched likewise. Throughout, the perfect crystal included, the guest is an added atom. It may prefer another sort of site, which isn't compared here. A guest beside a vacancy wasn't tried, and a large one may lie lower there. Nor was it tried on the sites of the SiC or inside that, where it may lie lower. Relaxations ran to 0.015 eV/Å, looser than the program's default, on 6 k-points with a Gaussian smearing of 0.25 eV. Each energy is a single point on 35 k-points, at a smearing of 0.15 eV, with a search for lower electronic states, extrapolated to no smearing. In those the program solves a few k-points and interpolates to the rest, which isn't its default, and the search's trials take a coarser mesh. The other cells' meshes are about as dense. The other methods are such single points on r²SCAN's lowest structures, scaled to their own volume of MoSi2: PBEsol (480 eV, lengths × 0.9978) and RPBE (480 eV, lengths × 1.0101). Neighbours are an element's atoms up to 1.25 times as far as its nearest. A segregation energy is a form's energy less that of the guest's lowest form in the perfect crystal, so a negative one means that the interface binds it. The perfect crystal's lowest form was also relaxed in r²SCAN in a cell of 432 sites. That changes its lowest energy by -0.02 eV in r²SCAN, -0.02 eV in PBEsol and -0.03 eV in RPBE, and the segregation energies count from there. Whether the guest would dissolve or precipitate isn't tested.", "known_errors": "In our tests on 6 cases at interfaces, twice the area moved the lowest segregation energy by 0.04 eV on average (8% of the mean size, and at most 0.11 eV), and the change in the work of separation by 0.07 eV on average (8% of the mean size, and at most 0.18 eV). Harder searches on other potentials found a form over 0.05 eV lower, in the bulk or at the interface, in none of 20 random cases, and on the faces in 4 of 20. None of those tests had a compound wire or SiO2. An added guest in a conducting compound has many forms. In MoSi2 and WSi2 a defect's energy can converge slowly with the cell's size. So a weak binding's sign may differ at a lower coverage. ", "lab_check": "Too few measurements could be compared to pass or fail our segregation energies at interfaces. Against the only one, a loosely measured enthalpy at Al's interface with Al₂O₃, r²SCAN bound the guest too weakly, by 57% of the measured size.", "clean_interface": {"method": "r²SCAN", "surface_cells_of_wire_and_partner": [4, 9], "angle_between_their_shortest_lattice_vectors_deg": 0.1, "wire_strain_percent": 0, "partner_principal_strains_percent": [-2.0, -2.3], "wire_thickness_A": 13.5, "partner_thickness_A": 10.5, "wire_atoms_in_a_full_layer": 12, "wire_atoms_added_at_the_interface": 0, "wires_outer_layers": [{"atoms": 12, "spacing_from_the_partners_first_layer_A": 2.42}], "pairs_across_the_interface": {"Mo-C": {"shortest_A": 3.04}, "Mo-Si": {"shortest_A": 2.52, "within_3.18_A": {"pairs_per_nm2": 9.9, "mean_A": 2.78}}, "Si-C": {"shortest_A": 3.09}, "Si-Si": {"shortest_A": 2.34, "within_2.66_A": {"pairs_per_nm2": 2.8, "mean_A": 2.4}}}, "work_of_separation_J_m2": 3.28, "work_of_parting_one_layer_within_the_wire_J_m2": 4.05, "found_by": "learned potentials' searches over translations and the number of the wire's formula units, with the lowest forms relaxed in r²SCAN. The orientation and termination were chosen, and the interface was kept sharp."}, "in_the_perfect_crystal": [{"form": "interstitial", "r²SCAN": {"nearest_site_of_the_clean_cell_A": 1.64, "guest_to_neighbours_A": {"Si": [1.75, 1.75], "Mo": [2.05, 2.05]}, "guest_Voronoi_volume_A3": 8.5, "largest_move_of_the_host_A": 0.2, "guest_Bader_charge_e": -2.16}}, {"form": "interstitial", "r²SCAN": {"nearest_site_of_the_clean_cell_A": 1.41, "guest_to_neighbours_A": {"Si": [1.72, 1.72], "Mo": [1.97, 2.35, 2.35]}, "guest_Voronoi_volume_A3": 9.6, "largest_move_of_the_host_A": 0.39, "guest_Bader_charge_e": -2.12, "above_the_lowest_eV": 0.49}}], "at_the_interface": [{"form": "interstitial, 0.5 Å from the plane", "such_places_per_nm2": 1.41, "r²SCAN": {"nearest_site_of_the_clean_cell_A": 1.46, "guest_to_neighbours_A": {"Si": [1.77, 1.78, 1.81]}, "guest_Voronoi_volume_A3": 10.4, "largest_move_of_the_host_A": 0.41, "guest_Bader_charge_e": -2.29, "segregation_energy_eV": -4.96}}, {"form": "interstitial, 0.3 Å from the plane", "such_places_per_nm2": 1.41, "r²SCAN": {"nearest_site_of_the_clean_cell_A": 1.53, "guest_to_neighbours_A": {"Si": [1.73, 1.77, 1.82]}, "guest_Voronoi_volume_A3": 10.5, "largest_move_of_the_host_A": 0.31, "guest_Bader_charge_e": -2.29, "segregation_energy_eV": -4.53}}, {"form": "interstitial, 0.4 Å from the plane", "such_places_per_nm2": 1.41, "r²SCAN": {"nearest_site_of_the_clean_cell_A": 1.4, "guest_to_neighbours_A": {"Si": [1.79, 1.79, 1.8], "Mo": [2.4, 2.58]}, "guest_Voronoi_volume_A3": 10.4, "largest_move_of_the_host_A": 0.64, "guest_Bader_charge_e": -2.29, "segregation_energy_eV": -4.37}}, {"form": "interstitial, 0.4 Å from the plane", "such_places_per_nm2": 1.41, "r²SCAN": {"nearest_site_of_the_clean_cell_A": 1.39, "guest_to_neighbours_A": {"Si": [1.78, 1.8, 1.81], "Mo": [2.37, 2.6]}, "guest_Voronoi_volume_A3": 10.4, "largest_move_of_the_host_A": 0.41, "guest_Bader_charge_e": -2.28, "segregation_energy_eV": -4.36}}, {"form": "interstitial, 0.3 Å from the plane", "such_places_per_nm2": 1.41, "r²SCAN": {"nearest_site_of_the_clean_cell_A": 1.57, "guest_to_neighbours_A": {"Si": [1.76, 1.81, 1.84], "Mo": [2.07]}, "guest_Voronoi_volume_A3": 10.0, "largest_move_of_the_host_A": 0.38, "guest_Bader_charge_e": -2.27, "segregation_energy_eV": -3.63}}, {"form": "interstitial, 0.3 Å from the plane", "such_places_per_nm2": 1.41, "r²SCAN": {"nearest_site_of_the_clean_cell_A": 1.45, "guest_to_neighbours_A": {"Si": [1.72, 1.83, 1.86], "Mo": [2.03]}, "guest_Voronoi_volume_A3": 10.0, "largest_move_of_the_host_A": 0.32, "guest_Bader_charge_e": -2.27, "segregation_energy_eV": -3.6}}], "lowest_form": {"segregation_energy_eV": {"r²SCAN": -4.96, "PBEsol": -4.17, "RPBE": -4.2}, "agreement": "The methods agree on the sign. In r²SCAN, PBEsol and RPBE the interface binds the guest. They span 0.79 eV, or 16% of the largest."}, "cohesion": {"method": "The cell is parted between its two materials by 13 Å of vacuum, with a dipole correction, and relaxed. The change in the work of separation is the guest's energy on the faces less that in its lowest form at the interface (Rice and Wang's measure), so a positive one strengthens it and a negative one embrittles it. This is ideal brittle parting, with no plasticity, and it matters only as far as the guest gathers there. r²SCAN relaxed 5 of the potential's forms on the faces. The two materials stay joined at the cell's second interface.", "lab_check": "This sort missed its lab check, of the sign of a guest's effect on adhesion. With the guest in the lowest form that counted on either face, r²SCAN (in some cases r²SCAN+rVV10) had the right sign in 12 of 13 cases where it lowers a measured adhesion, and in 6 of 11 where it raises one (3 of 11 before we found values on oxides' faces unsound, and stopped counting them). With the guest kept on the wire's face those were 9 of 13 and 9 of 11. Most of the measurements are loose, and a bare face can be far more reactive than a real one.", "doubts": ["Some of these results are doubtful; see the notes after them."], "with_the_guest_on_the_face_of_the_wire": {"form": "added, 0.8 Å beyond the outermost plane of the face of MoSi2", "r²SCAN": {"guest_to_neighbours_A": {"Si": [1.73, 1.73]}, "largest_move_of_the_host_A": 0.22, "guest_Bader_charge_e": -2.1, "change_in_work_function_eV": 0.3, "segregation_energy_eV": -4.65}, "change_in_work_of_separation_eV_per_guest": {"r²SCAN": 0.31, "PBEsol": 0.03, "RPBE": 0.03}, "at_this_coverage": {"r²SCAN": {"J_m2": 0.07, "percent_of_the_clean_work": 2.1}}, "agreement": "In r²SCAN it raises the work of separation of the interface. In PBEsol and RPBE the value is within 0.05 eV of zero. They span 0.28 eV, or 90% of the largest."}, "with_the_guest_on_the_face_of_the_other_material": {"form": "added, 1.1 Å beyond the outermost plane of the face of SiC", "r²SCAN": {"guest_to_neighbours_A": {"Si": [1.85, 1.85, 1.86]}, "largest_move_of_the_host_A": 0.24, "guest_Bader_charge_e": -2.15, "change_in_work_function_eV": -0.13, "segregation_energy_eV": -4.64}, "change_in_work_of_separation_eV_per_guest": {"r²SCAN": 0.32, "PBEsol": -0.43, "RPBE": -0.28}, "at_this_coverage": {"r²SCAN": {"J_m2": 0.07, "percent_of_the_clean_work": 2.2}}, "agreement": "The methods disagree on the sign. In PBEsol and RPBE it lowers the work of this parting, which isn't the easiest. In r²SCAN it raises the work of this parting, which isn't the easiest. They span 0.75 eV, or 174% of the largest."}, "notes_on_the_results": {"doubts": ["In r²SCAN, PBEsol and RPBE, on the faces, the cell without the guest is magnetic, and the guest can change its moments."]}}, "structure": {"about": "The lowest form at the interface, relaxed in r²SCAN, in Å, from the guest outwards. The interface is normal to z.", "cell": [[9.035, 0.0, 0.0], [4.496, 7.837, 0.0], [-0.496, 0.055, 24.047]], "atoms": "N 0.00 0.00 0.00; Si -1.10 0.94 -1.01; Si -0.14 -0.10 1.77; Si 1.25 -0.86 -1.00; Mo -1.07 -1.99 -0.91; Mo 1.19 2.05 -0.92; C -0.19 1.64 2.32; C 1.35 -1.02 2.30; C -1.65 -0.96 2.34; Si 1.32 2.50 1.59; Si 2.87 -0.16 1.65; Si 0.07 -1.27 -3.08; Si 0.10 1.37 -3.11; Si -3.27 -0.66 -0.73; Si -1.74 2.49 1.71; Si 1.21 -3.23 -0.55; Si -1.62 -2.70 1.61; Si 1.32 -2.81 1.75; Si 3.41 0.71 -0.78; Si -1.01 3.38 -0.71; Si -3.15 -0.08 1.73; Mo -2.19 0.06 -3.04; Mo 2.35 0.06 -3.04; Mo -3.29 1.98 -0.65; C 2.83 1.60 2.28; C -3.20 1.62 2.43; C -0.19 -3.62 2.40; Si -0.20 1.61 4.20; Si 1.32 -1.03 4.21; Si -2.16 -2.56 -3.06; Si -2.20 2.67 -3.00; Si 2.38 -2.57 -3.01; Si -1.68 -1.01 4.23; Si 2.35 2.67 -3.04; Si -3.28 -3.24 -0.86; Si 3.41 3.34 -0.74; Mo 0.11 -3.89 -3.02; C 1.30 0.72 4.82; C -1.69 0.73 4.87; C -0.19 -1.89 4.87; C -3.18 -3.58 2.23; C -4.66 -0.98 2.33; Si 2.82 1.60 4.20; Si 4.36 2.50 1.70; Si -1.04 0.72 -5.32; Si 1.25 -0.58 -5.31; Si -4.43 -1.26 -3.02; Si -3.21 1.60 4.29; Si -0.19 -3.64 4.25; Si 4.62 1.37 -3.01; Si -4.74 -2.72 1.61; Mo -1.02 -1.89 -5.30; Mo 1.23 2.03 -5.31; C -0.19 3.34 4.84; Mo -5.52 -1.90 -0.84; C 2.83 -1.89 4.83; C -3.19 -1.89 4.84; Si -3.27 -0.58 -5.32; Si 1.24 -3.21 -5.28; Si -1.03 3.35 -5.30; Si -3.19 -3.62 4.16; Si 3.49 0.72 -5.31; Si -4.69 -1.01 4.22; C 2.79 3.33 4.86; C 4.31 0.72 4.87; Mo 3.49 -1.88 -5.29; Mo -4.42 -3.87 -3.07; Si 1.29 0.70 6.71; Si -1.71 0.71 6.74; Si -3.29 -3.20 -5.31; Si -0.21 -1.92 6.77; Si 3.50 3.34 -5.28; C -0.21 -0.18 7.36; Si -0.22 3.32 6.72; Si 2.80 -1.91 6.72; C -6.19 -3.62 2.37; Si 0.12 -1.22 -7.56; Si -3.21 -1.91 6.73; Si 0.13 1.40 -7.58; C 2.79 -0.17 7.33; Mo -2.14 0.09 -7.55; C 1.28 2.44 7.36; Mo 2.38 0.09 -7.55; C -1.73 2.45 7.37; C 1.30 -2.77 7.42; Si 2.78 3.32 6.76; Si 4.30 0.71 6.75; C -3.21 -0.16 7.37; Mo 5.75 2.02 -5.29; C -1.73 -2.78 7.42; Si -2.12 -2.52 -7.57; C 5.81 3.34 4.90; Si -2.15 2.69 -7.56; Si 2.41 -2.51 -7.56; Si -6.21 -3.64 4.24; Si 2.35 2.69 -7.56; Mo 0.13 -3.83 -7.52; Si -4.40 -1.22 -7.56; C 4.28 2.43 7.43; Si 4.65 1.40 -7.56; C -4.73 -2.78 7.32; Si -0.22 -0.19 9.24; Si 5.78 3.32 6.78; Mo -4.39 -3.83 -7.54; Si 2.76 -0.19 9.20; Si 1.25 2.42 9.25; Si -1.74 2.44 9.24; Si -3.22 -0.17 9.26; Si 1.27 -2.80 9.33; Si -1.74 -2.81 9.36; C -0.26 1.54 9.81; Si 1.28 -0.53 -9.85; Si -1.01 0.75 -9.88; Mo -0.99 -1.85 -9.77; C 1.30 -1.03 9.92; Mo 1.25 2.06 -9.80; C -1.72 -1.03 9.99; Si 1.28 -3.16 -9.76; C 2.72 1.50 9.93; Si -3.23 -0.53 -9.88; Si 3.51 0.73 -9.82; Si -0.98 3.37 -9.85; Mo 3.53 -1.85 -9.77; Si 4.26 2.42 9.36; C -0.24 -3.68 9.91; C -3.22 1.56 9.99; Si -4.76 -2.81 9.19; Si -3.28 -3.16 -9.82; C -4.74 -1.05 9.75; Si 3.52 3.38 -9.76; C -3.31 -3.69 9.92; Mo 5.78 2.07 -9.77; Si -0.32 1.50 11.70; Si -0.38 -1.16 11.92; Mo 1.93 0.17 11.97; C -6.21 -3.66 9.92; Mo -2.60 0.19 12.01; Si -2.13 -2.52 -11.98; Si 2.44 -2.47 -11.96; Mo 0.18 -3.78 -11.89; Si -2.66 2.78 11.92; Si 2.43 2.75 -12.00; Si -4.82 -1.10 11.63; Si 4.62 1.42 -11.98; Mo -4.86 -3.72 11.97"}, "run_times": ["relaxations with the learned potential PET-MAD, which propose the guest's sites, 3 runs (81 to 144 atoms): 136 to 374 s each on 16 vCPUs (AMD EPYC).", "r²SCAN relaxation, 18 runs (81 to 145 atoms): 67 to 397 s each on 8 vCPUs (AMD EPYC).", "r²SCAN single point, with a search for lower electronic states, in the DFT code, 5 runs (81 to 82 atoms): 309 to 489 s each on 8 vCPUs (AMD EPYC).", "PBEsol stresses of the perfect crystal, for its lattice, in the DFT code (3 atoms): 20 s on 16 vCPUs (AMD EPYC).", "PBEsol single point, with a search for lower electronic states, in the DFT code, 4 runs (81 to 82 atoms): 178 to 201 s each on 8 vCPUs (AMD EPYC, Intel Xeon).", "RPBE stresses of the perfect crystal, for its lattice, in the DFT code (3 atoms): 19 s on 16 vCPUs (AMD EPYC).", "RPBE single point, with a search for lower electronic states, in the DFT code, 4 runs (81 to 82 atoms): 123 to 208 s each on 8 vCPUs (AMD EPYC).", "r²SCAN single point, with a search for lower electronic states, in the DFT code, 7 runs (144 to 145 atoms): 416 to 925 s each on 16 vCPUs (AMD EPYC, Intel Xeon).", "PBEsol single point, with a search for lower electronic states, in the DFT code, 5 runs (144 to 145 atoms): 21 to 63 s each on one H200.", "RPBE single point, with a search for lower electronic states, in the DFT code, 5 runs (144 to 145 atoms): 21 to 72 s each on one H200.", "r²SCAN relaxation, in which at least one calculation stopped for want of memory, 8 runs: 356 to 1,639 s each on 8 vCPUs (AMD EPYC, Intel Xeon).", "r²SCAN relaxation, 7 runs (144 to 145 atoms): 16 to 32 s each on one H200.", "r²SCAN relaxation (145 atoms): 447 s on 16 vCPUs (AMD EPYC).", "r²SCAN single point, with a search for lower electronic states, in the DFT code, 3 runs (144 to 145 atoms): 72 to 86 s each on one H200.", "rev-vdW-DF2 stresses of the perfect crystal, for its lattice, in the DFT code (3 atoms): 36 s on 16 vCPUs (Intel Xeon).", "rev-vdW-DF2 single point, with a search for lower electronic states, in the DFT code, 2 runs (81 to 82 atoms): 142 to 218 s each on 8 vCPUs (AMD EPYC, Intel Xeon).", "r²SCAN relaxation (433 atoms): 20 s on one H100.", "r²SCAN single point, with a search for lower electronic states, in the DFT code, 2 runs (432 to 433 atoms): 74 to 118 s each on one H100.", "PBEsol single point, with a search for lower electronic states, in the DFT code, 2 runs (432 to 433 atoms): 28 to 38 s each on one H100.", "RPBE single point, with a search for lower electronic states, in the DFT code, 2 runs (432 to 433 atoms): 32 to 40 s each on one H100.", "rev-vdW-DF2 single point, with a search for lower electronic states, in the DFT code, 2 runs (432 to 433 atoms): 28 to 55 s each on one H100."]}